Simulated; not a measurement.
{"fragment": "CH2C(CH)CH2", "formula": "C4H5", "covered_by": "O*, 20 in the cell, or 12.6 a nm²", "face": "Ru(0001)", "about": "Part of a network of reactions for the thermal atomic layer deposition of Ru on itself. The slab was cut from the crystal at rev-vdW-DF2's lattice (a = 2.711, c = 4.276 Å), and is 6.4 Å thick, with its lowest 50% of atoms held. In rev-vdW-DF2's tests of this slab with Cl, CO and an adatom, a finer k-mesh than the energies' moved an energy of adsorption by up to 0.01 eV (0.5%), a wider cell (where the site was the same) by 0.01 eV (0.6%), and more held layers by 0.07 eV (3.3%), where the percentages are of those energies' mean size.", "method": "Plane-wave PAW DFT in our DFT code. rev-vdW-DF2 made the structures and vibrations, from starts that learned potentials proposed, and r²SCAN+rVV10, optB88-vdW and RPBE are single points on those structures. optB88-vdW is close kin to rev-vdW-DF2, so their agreement shows little. RPBE has no dispersion, so it binds large fragments too weakly, to the slab and to each other. A star marks what is adsorbed. Energies are electronic, with no zero-point energy unless they say so. PET-MAD ran with D3 dispersion. The slab is Ru100, with its lowest 50 atoms held, in a cell of 1.59 nm² by 22.5 Å, with a dipole correction. Its k-mesh is 2×2 shifted for structures and 3×3 shifted for energies, which are extrapolated from a Gaussian smearing of 0.2 eV. Each energy had a search for lower electronic states. rev-vdW-DF2's also tested for a magnet, and the other methods have spin only where it found one. In a bond or a structure the slab's atoms are marked (s) and the layer's (l), and z is from the slab's highest atom under the layer alone. Atoms count as bonded within 1.22 times the sum of their covalent radii plus 0.1 Å, and hollows of different stacking aren't told apart. Wavenumbers are with the slab held still, so by the reduced mass the stretch of a bond to one of its atoms is too low, by up to about half where that atom is much the lighter. The layer is held still too, so the stretch of a heavy atom's bond to one of its light atoms can be several times too low. The layer's copies are spectators, and whatever the equation names is added to them. Every structure has that same count, which stay whole on the slab but are arranged anew, and its energy is taken against the layer alone, as its own search arranged it, which needn't be the lowest way. What is added can squeeze the spectators into the rest of a small cell, which can cost more than on a wide face at this coverage. Only a metal atom that is added, bare or in a complex, may bond to spectators, and not if one of its ligands is their like. Any other bond to one counts as another species, and so as another step. Whether such a layer would form, or last at a process's temperature, isn't tested here.", "the_layer_alone_in_rev-vdW-DF2": {"copies_by_their_bonds": {"O to 3 Ru": 20}}, "known_errors": ["Against 9 binding energies of H, O and small molecules on Ru, Rh and Ir, derived from measurements, the mean absolute error was 0.33 eV (29% of the mean size) in rev-vdW-DF2, 0.49 (43%) in r²SCAN+rVV10, 0.33 (29%) in optB88-vdW and 0.29 (25%) in RPBE. In rev-vdW-DF2, all of them were too strong. RPBE's error is mostly that of NH₃ and two alkanes, which it binds too weakly or not at all. In rev-vdW-DF2, 7 differences between them of over 0.2 eV (0.61 on average) were 25% off, and 100% had the right sign. So rev-vdW-DF2 missed our pass mark (0.2 eV and 25%, with differences under 50% off and 85% right in sign). Trends between faces are barely tested. No measured case had a halogen, a precursor or a large ligand, or was on Mo or a compound.", "That check is of clean faces. Among spectators only two values were checked, water's binding among O on Ru and CO's barrier to burning among O on Rh (with 0.44 of a layer, against the measured 0.5), and the mean absolute error was 0.18 eV (20% of the mean size) in rev-vdW-DF2, 0.33 (37%) in r²SCAN+rVV10, 0.18 (21%) in optB88-vdW and 0.27 (30%) in RPBE. These are too few for a pass.", "A lower arrangement may exist. A fragment that is no step's reactant has seldom had such a start.", "Of 161 random states and tops on covered faces, a search twice as long from another seed found one lower by over 0.1 eV for 29 (18%), by 1.12 eV at most, and only a higher one for 25. It found one for 1 of the 2 that had none.", "In 14 random cases with no spin in the narrower cells, VASP's r²SCAN+rVV10 gave the saddles' heights over their two ends within 0.008 eV of this program's on average (1.0% of their mean size), and 0.04 eV at worst."], "search": "The learned potential PET-MAD relaxed 56 starts, and then 32 changes to the lowest. Some were set aside, as it bonded to a spectator (6 starts); it broke up (4 starts); two spectators came within bonding distance (1 start); a spectator rose out of contact with the slab (1 start). Another learned potential relaxed the lowest again. DFT relaxed 4 of the proposed structures.", "reaction": "4 CH4(g) → CH2C(CH)CH2* + 5.5 H2(g)", "its_energy_eV": {"covered": {"rev-vdW-DF2": 4.61, "r²SCAN+rVV10": 4.79, "optB88-vdW": 4.68, "RPBE": 6.73, "range": "2.12 eV, 41% of their mean size (0.18 eV without RPBE)", "signs": "agree"}, "clean": {"rev-vdW-DF2": 2.91, "r²SCAN+rVV10": 3.17, "optB88-vdW": 3.04, "RPBE": 4.57}}, "rise_from_the_clean_face_eV": {"rev-vdW-DF2": 1.7, "r²SCAN+rVV10": 1.62, "optB88-vdW": 1.64, "RPBE": 2.16, "range": "0.54 eV, 30% of their mean size (0.08 eV without RPBE)", "signs": "agree"}, "in_rev-vdW-DF2": {"bonded": "C to 2 Ru; C to 1 Ru (×3)", "bonded_on_the_clean_face": "C to 3 Ru; C to 1 Ru (×3)", "bonds_to_the_slab_Å": {"C1–Ru(s)": [2.06, 2.09], "C3–Ru(s)": [2.27], "C4–Ru(s)": [2.34], "C7–Ru(s)": [2.19]}, "own_bonds_Å": {"C1–H2": 1.1, "C1–C3": 1.47, "C3–C4": 1.4, "C4–H5": 1.09, "C4–H6": 1.09, "C3–C7": 1.46, "C7–H8": 1.1, "C7–H9": 1.1}, "bader_charge_e": -0.15, "bader_charges_e": {"C1": -0.27, "H2": 0.1, "C3": -0.07, "C4": -0.12, "H5": 0.09, "H6": 0.09, "C7": -0.12, "H8": 0.08, "H9": 0.06}, "work_function_eV": {"the_layer_alone": 6.58, "with_it": 5.98}, "wavenumbers_cm-1": "153 233 272 299 391 418 542 564 634 744 768 804 888 948 967 1013 1045 1138 1277 1349 1416 1466 2963 2989 3054 3069 3151", "to_the_nearest_spectators_Å": ["H5–O(l) 2.19", "H6–O(l) 2.22", "C7–O(l) 2.50"], "structure_Å": "C1 0.00 0.00 1.52; H2 0.69 0.38 2.29; C3 -1.34 -0.41 1.95; C4 -1.65 -1.76 2.13; H5 -2.64 -2.03 2.50; H6 -0.86 -2.47 2.32; C7 -2.35 0.64 2.08; H8 -1.97 1.61 2.44; H9 -3.27 0.33 2.58; Ru(s) 1.01 -1.09 0.05; Ru(s) -0.22 1.27 -0.08; Ru(s) -1.64 -1.23 -0.15; Ru(s) -2.89 1.10 0.01; O(l) -4.23 -2.70 1.14; O(l) 1.03 -2.72 1.17; O(l) -4.27 1.94 1.13"}, "notes": ["Some of the clean face's values are from a cell of another width."], "run_times": ["a search for a fragment's layers with the learned potential PET-MAD (137 atoms): 3,325 s on 16 vCPUs (AMD EPYC).", "anneals by molecular dynamics, and relaxations with a learned potential, and not DFT (120 atoms): 138 s on one shared H100.", "relaxations with a learned potential, and not DFT, 2 runs (120 to 129 atoms): 1 to 2 s each on one shared H100.", "rev-vdW-DF2 relaxation of a slab in our DFT code, 8 runs (120 to 129 atoms): 88 to 454 s each on 16 vCPUs (AMD EPYC, Intel Xeon).", "rev-vdW-DF2 single point on a slab in our DFT code, with a search for lower electronic states, 2 runs (120 atoms): 72 to 1,216 s each on 16 vCPUs (Intel Xeon).", "a search for a fragment's poses with the learned potential PET-MAD (109 atoms): 391 s on 16 vCPUs (AMD EPYC).", "a search for a fragment's poses among spectators with the learned potential PET-MAD (129 atoms): 487 s on 16 vCPUs (Intel Xeon).", "r²SCAN+rVV10 single point on a slab in our DFT code, with a search for lower electronic states, 2 runs (120 to 129 atoms): 818 to 1,118 s each on 16 vCPUs (Intel Xeon).", "optB88-vdW single point on a slab in our DFT code, with a search for lower electronic states, 2 runs (120 to 129 atoms): 119 to 190 s each on 16 vCPUs (AMD EPYC, Intel Xeon).", "RPBE single point on a slab in our DFT code, with a search for lower electronic states, 2 runs (120 to 129 atoms): 73 to 210 s each on 16 vCPUs (AMD EPYC, Intel Xeon).", "a run of our DFT code that needed more memory (129 atoms): 998 s on 16 vCPUs (AMD EPYC).", "rev-vdW-DF2 single point on a slab in our DFT code, with a search for lower electronic states (129 atoms): 462 s on 32 vCPUs (Intel Xeon).", "rev-vdW-DF2 force constants of an adsorbate by finite differences in our DFT code, 2 runs (129 atoms): 2,523 to 3,126 s each on 16 vCPUs (Intel Xeon)."]}